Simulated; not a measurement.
{"formula": "BaSrSn", "space_group": "P-62m", "property": "relaxed structure and formation energy", "method": {"name": "r²SCAN", "program": "dft", "known_error": "On alloys and other crystals with few anions or none in our tests, it missed measured formation enthalpies by 0.05 eV per atom and volumes by 1.5% on average. Its competing phases and elements may have used any of our builds. Put on one zero, their energies agreed within 0.13 meV per atom in nine of ten, but about one magnetic run in fifty ended in another state."}, "notes": ["A learned potential took the relaxation's first steps, and DFT finished it. No distortion of lower symmetry was looked for, except any that an order of spins or orbitals brings, so the crystal may be unstable against one.", "The values with spin–orbit coupling rest on a further run, with no atom moved. All the others leave it out.", "The hull is built from a list of measured and predicted phases of these elements, in the same method. Most of those were relaxed by a learned potential and then loosely by DFT, which in a few left the potential's cell as it was.", "A label such as Sn1 counts that element's sites, in the structure's order.", "The formation energy is relative to bcc Ba, fcc Sr (ferromagnetic in r²SCAN, unlike the real metal; the moments lower that metal by about 8 meV per Sr atom) and grey Sn."], "caution": "Some of these results are doubtful; see the notes after them.", "values": {"formation_energy_eV_per_atom": -0.758, "energy_above_hull_meV_per_atom": 33, "cohesive_energy_eV_per_atom": 3.12, "band_gap_eV": 0.0, "states_at_fermi_level_per_eV_per_atom": 0.016, "unenhanced_sommerfeld_coefficient_mJ_per_K2_per_mol_of_atoms": 0.04, "density_g_per_cm3": 4.58, "volume_Å3_per_atom": 41.56, "magnetic_order": "none", "formation_energy_with_spin_orbit_eV_per_atom": -0.76, "band_gap_with_spin_orbit_eV": 0.0, "states_at_fermi_level_with_spin_orbit_per_eV_per_atom": 0.016, "dimensions_of_bonding": 3, "is_polar": false, "nearest_neighbours_Å": {"Sr–Sn": 3.38, "Ba–Sn": 3.75}, "neighbours": {"Ba": "5 Sn (1 at 3.75 and 4 at 3.80 Å), 6 Sr (2 at 3.96 and 4 at 4.24 Å) and 4 Ba at 4.66 Å", "Sr": "4 Sn (2 at 3.38 and 2 at 3.54 Å), 6 Ba (2 at 3.96 and 4 at 4.24 Å) and 2 Sr at 3.99 Å", "Sn1": "6 Sr at 3.54 Å and 3 Ba at 3.75 Å", "Sn2": "3 Sr at 3.38 Å and 6 Ba at 3.80 Å"}, "lowest_mixture_of_other_formulas": [{"formula": "BaSr3Sn2", "space_group": "Pmc2_1", "share_of_atoms": 0.667, "formation_energy_eV_per_atom": -0.768, "structure_is_from": "Alexandria"}, {"formula": "Ba2Sn", "space_group": "Pnma", "share_of_atoms": 0.333, "formation_energy_eV_per_atom": -0.769, "structure_is_from": "the Materials Project"}], "energy_above_that_mixture_meV_per_atom": 10}, "structure": {"cell": {"a": 8.964, "c": 5.375}, "sites": [["Ba", "3f", 0.4182, 0, 0], ["Sr", "3g", 0.743, 0, 0.5], ["Sn", "1a", 0, 0, 0], ["Sn", "2d", "1/3", "2/3", 0.5]], "relaxed_in": "r²SCAN", "before_relaxation": {"source": "a calculated one from the Alexandria database", "space_group": "P-62m", "cell": {"a": 8.995, "c": 5.385}, "sites": [["Ba", "3f", 0.4181, 0, 0], ["Sr", "3g", 0.7439, 0, 0.5], ["Sn", "1a", 0, 0, 0], ["Sn", "2d", "1/3", "2/3", 0.5]]}}, "notes_on_the_results": {"notes": ["The states at the Fermi level are averaged over about 0.1 eV. The mesh of k-points doesn't resolve so few, so they and the Sommerfeld coefficient are only rough.", "The crystal lies 33 meV per atom above another structure of this formula, one built by analogy with a form of BaCaSn, in space group Pnma. That structure has a formation energy of −0.791 eV per atom and 41.5 Å³ per atom, and is listed with 12 atoms in its primitive cell. On its own mesh of k-points, that structure's gap is 0.3 eV in r²SCAN (a full calculation, which looks between those k-points, may find it up to 1 eV narrower, or closed).", "No moments survive from a start with parallel spins.", "Any gap is under 0.05 eV, as the valence and conduction bands touch or nearly do. They are at most 0.01 eV apart.", "With spin–orbit coupling any gap is at most 0.02 eV.", "Its bands, in r²SCAN, touch or overlap only slightly, and that functional can close a real gap."]}, "run_times": {"relaxation_and_ground_state": ["The learned potential PET-MAD, first guess at the structure, which DFT may not use (9 atoms): 13 s on 4 vCPUs (AMD EPYC).", "r²SCAN single point, 3 runs (9 atoms, 45 k-points): from 11 s (light settings) to 42 s (spin-polarised) on 4 vCPUs (Intel Xeon), summing to 79 s.", "r²SCAN relaxation (9 atoms, 96 k-points, 6 steps): 47 s on 4 vCPUs (Intel Xeon).", "r²SCAN relaxation (9 atoms, 175 k-points, 2 steps): 12 s on 16 vCPUs (Intel Xeon).", "r²SCAN single point with band energies, 4 runs (9 atoms, 96 k-points): from 19 s (bands at 7 k-points) to 42 s (bands at 43 k-points) on 4 vCPUs (Intel Xeon), summing to 1.8 min.", "r²SCAN single point with band energies (9 atoms, 96 k-points, bands at 206 k-points): 20 s on 16 vCPUs (Intel Xeon).", "r²SCAN single point with density of states (9 atoms, 96 k-points, 768-point k-mesh for the density of states): 45 s on 4 vCPUs (Intel Xeon).", "r²SCAN+SOC single point with density of states (9 atoms, 96 k-points, 768-point k-mesh for the density of states): 3.7 min on 16 vCPUs (Intel Xeon).", "r²SCAN+SOC single point with band energies (9 atoms, 96 k-points, bands at 9 k-points): 29 s on 16 vCPUs (Intel Xeon).", "Together these used 94 vCPU-minutes."]}}